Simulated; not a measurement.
{"formula": "C19H21NO3", "space_group": "P1", "property": "band gap", "method": {"name": "HSE06, without phonons or spin–orbit coupling, but for the values that name the coupling", "program": "dft", "known_error": "In our tests on crystals of molecules or rare-gas atoms, HSE06's gap was 2 to 4.6 eV narrower than our G₀W₀'s and 3.8 narrower than one measured band gap, though 0.3 above one edge of absorption."}, "notes": ["Coordinates of k are in the reciprocal axes of the conventional cell."], "values": {"band_gap_eV": 5.04, "gap_type": "indirect, but nearly direct", "valence_top_at": "zone-boundary point k = (0, 0.5, 0)", "conduction_bottom_at": "Γ", "least_direct_gap_eV": 5.07, "least_direct_gap_at": "Γ", "band_gap_with_spin_orbit_eV": 5.04}, "structure": {"cell": {"a": 6.753, "b": 7.622, "c": 8.042, "alpha": 112.77, "beta": 92.1, "gamma": 97.28}, "sites": [["C", "1a", 0, 0, 0], ["C", "1a", 0.0043, 0.0628, 0.203], ["C", "1a", 0.0113, 0.5831, 0.0585], ["C", "1a", 0.0309, 0.1809, 0.58], ["C", "1a", 0.0593, 0.7969, 0.8962], ["C", "1a", 0.0816, 0.7714, 0.7008], ["C", "1a", 0.1674, 0.1932, 0.3119], ["C", "1a", 0.1802, 0.2536, 0.4991], ["C", "1a", 0.2583, 0.7826, 0.9838], ["C", "1a", 0.3678, 0.6179, 0.1723], ["C", "1a", 0.3975, 0.7097, 0.3593], ["C", "1a", 0.4699, 0.4641, 0.0795], ["C", "1a", 0.524, 0.219, 0.8032], ["C", "1a", 0.5292, 0.6511, 0.4577], ["C", "1a", 0.6029, 0.4058, 0.1776], ["C", "1a", 0.6313, 0.4998, 0.3656], ["C", "1a", 0.8507, -0.0034, 0.2859], ["C", "1a", 0.8659, 0.0536, 0.4729], ["C", "1a", 0.9122, 0.6335, 0.9117], ["H", "1a", 0.0001, 0.4277, 0.0212], ["H", "1a", 0.0431, 0.223, 0.7256], ["H", "1a", 0.1114, 0.1018, 0.9739], ["H", "1a", 0.1242, 0.6315, 0.6219], ["H", "1a", 0.1969, 0.8834, 0.6967], ["H", "1a", 0.2858, 0.248, 0.2493], ["H", "1a", 0.3061, 0.3581, 0.5815], ["H", "1a", 0.3138, 0.8263, 0.4258], ["H", "1a", 0.4735, 0.1728, 0.6608], ["H", "1a", 0.4825, 0.1029, 0.8489], ["H", "1a", 0.5504, 0.7224, 0.6044], ["H", "1a", 0.6864, 0.2598, 0.8237], ["H", "1a", 0.6814, 0.2859, 0.1093], ["H", "1a", 0.7028, 0.9466, 0.9572], ["H", "1a", 0.734, 0.4509, 0.4394], ["H", "1a", 0.7176, 0.9008, 0.2063], ["H", "1a", 0.749, -0.0033, 0.5352], ["H", "1a", 0.763, 0.671, 0.9415], ["H", "1a", 0.8942, 0.5096, 0.7822], ["H", "1a", 0.9505, 0.6448, 0.1893], ["H", "1a", 0.9409, 0.7833, 0.638], ["O", "1a", 0.4264, 0.3802, 0.8977], ["O", "1a", 0.4246, 0.8646, 0.975], ["O", "1a", 0.8144, 0.0128, 0.9205], ["N", "1a", 0.2215, 0.6664, 0.0734]], "relaxed_in": "r²SCAN+rVV10", "starting_structure": "a measured one from the Crystallography Open Database"}, "ground_state": {"method": "r²SCAN+rVV10", "program": "dft", "energy_above_hull_meV_per_atom": 167, "band_gap_eV": 4.16, "magnetic_order": "none"}, "notes_on_the_results": {"notes": ["Spin–orbit coupling doesn't change the gap in r²SCAN on this structure, and so is taken not to change HSE06's."]}, "run_times": {"this_property": ["HSE06 single point with band energies (44 atoms, 18 k-points, bands at 6 k-points): 20 s on 16 vCPUs (AMD EPYC).", "r²SCAN single point, 2 runs (44 atoms): 6 s (36 k-points) and 15 s (120 k-points) on 16 vCPUs (AMD EPYC).", "r²SCAN single point with band energies, 2 runs (44 atoms, 36 k-points): 9 s (bands at 14 k-points) and 15 s (bands at 117 k-points) on 16 vCPUs (AMD EPYC).", "r²SCAN+SOC single point with band energies (44 atoms, 36 k-points, with a search for the band edges over many further k-points): 62 s on 16 vCPUs (AMD EPYC).", "Together these used 34 vCPU-minutes.", "Of these, the runs added for a study of the band edges with spin–orbit coupling (methods run: r²SCAN, r²SCAN+SOC) used 29 vCPU-minutes.", "A calculation may also rest on runs that weren't added for it."]}}